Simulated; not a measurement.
{"formula": "SrCaPt8B2", "space_group": "P6/mmm", "property": "plasma frequency and Fermi velocity", "method": {"name": "r²SCAN", "program": "The DFT code and BoltzTraP2 26.3.1", "known_error": "In our tests on 28 metals, its plasma frequencies missed the measured ones by 13% in the median and were mostly too high, most of all in the magnets Fe and FeSn, at 1.7 and 2.6 times the measured."}, "notes": ["BoltzTraP2 interpolated the bands from 231 irreducible k-points. The sums over the Fermi surface are at 300 K, without spin–orbit coupling. The plasma frequency is Drude's, unscreened. All electrons are taken to have one mean free path λ, which isn't calculated. Correlations that make electrons heavier are left out."], "values": {"plasma_frequency_eV": 4.27, "rms_fermi_velocity_1e5_m_per_s": 5.2, "resistivity_times_mean_free_path_1e-16_ohm_m2": 14.9, "lowest_plasma_frequency_eV": 3.63, "highest_plasma_frequency_eV": 5.32, "resistivity_times_mean_free_path_along_best_axis_1e-16_ohm_m2": 10.3, "resistivity_times_mean_free_path_along_worst_axis_1e-16_ohm_m2": 19.1}, "structure": {"cell": {"a": 5.5, "c": 7.531}, "sites": [["Sr", "1a", 0, 0, 0], ["Ca", "1b", 0, 0, 0.5], ["Pt", "2c", "1/3", "2/3", 0], ["Pt", "6i", 0.5, 0, 0.303], ["B", "2d", "1/3", "2/3", 0.5]], "relaxed_in": "r²SCAN", "starting_structure": "a calculated one, made by putting other elements into a structure from the Materials Project or the Crystallography Open Database and relaxing it with the learned potential PET-OMat"}, "ground_state": {"method": "r²SCAN", "program": "dft", "energy_above_hull_meV_per_atom": 0, "magnetic_order": "none"}, "notes_on_the_results": {"notes": ["The plasma frequency is 3.63 eV in the ab plane and 5.32 along c, with a root mean square of 4.27. On their own k-mesh, these sums have 0.42 states per eV and atom at the Fermi level.", "The resistivity times λ is 19.1 × 10⁻¹⁶ Ω m² in the ab plane and 10.3 along c, with a harmonic mean of 14.9."]}, "run_times": {"this_property": ["r²SCAN single point with band energies (12 atoms, 294 k-points, bands at 48 k-points): 27 s on 4 vCPUs (Intel Xeon).", "r²SCAN single point with band energies, 4 runs (12 atoms, 294 k-points): from 11 s (bands at 95 k-points) to 28 s (bands at 320 k-points) on 16 vCPUs (Intel Xeon), summing to 69 s.", "BoltzTraP2, band interpolation and Boltzmann transport, 3 runs (12 atoms, 7 bands): from 6 s (231 irreducible k-points) to 7 s (95 irreducible k-points) on 4 vCPUs (Intel Xeon), summing to 20 s.", "Together these used 22 vCPU-minutes."]}}